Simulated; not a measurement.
{"formula": "KNaLaNbO5", "space_group": "P4/nmm", "property": "point defect", "of": {"defect": "Mg on La's site"}, "method": {"name": "r²SCAN supercell at one k-point, searched from several starting structures in PBEsol, corrected for its size, and set against HSE06's band edges", "program": "VASP 6.6.1, with our DFT code for the band edges and the permittivity, and pydefect 0.10.1 for the correction", "known_error": "Twenty-four acceptors' levels were 0.26 eV from measured ones on average, and mostly too deep, and localised holes were up to 0.8 eV too deep; formation energies were 0.5 eV off for Schottky and Frenkel pairs, nearly all in halides, and a like calculation of neutral oxygen vacancies was 0.8 eV off."}, "notes": ["Charges from +3 to −1 were calculated, in a supercell of 72 atoms whose images lie 11.6 Å apart. There, at one mean-value k-point, away from Γ, VASP relaxed 18 defect structures with PBEsol, and then, with r²SCAN, the best at each charge that the defect held. A relaxation stops, often at its first step in the second functional, once it is predicted to gain under 4 meV more in the first or 8 meV in the second, and that gain is counted. One that runs out of steps may have up to 50 meV left. The size correction (after Kumagai and Oba) uses a static permittivity of 13.7 to 13.9 by axis.", "This Mg has no valence electron left to give once the defect's charge is −1, so at +1 the further holes are on the host's atoms. Only the nearest neighbours are listed, so longer bonds may be left out. In such a compound of Nb, HSE06's gap may be too wide as well as too narrow, and the levels' depths err with it. The edges' error also passes into the formation energies of charged states, and of those with a shallow or localised carrier.", "The remaining notes are on the crystal's structure and ground state.", "In a wide-gap oxide of Ti, V, Nb, Ta, Mo or W, the gap in r²SCAN is typically 0 to 15% below the measured edge of absorption, by our tests."], "caution": "Some of these results are doubtful; see the notes after them.", "values": {"host_band_gap_eV": 5.07, "stable_charges": [1, 0, -1], "further_charges_may_be_stable": true, "transition_levels": [{"charges": "+1/0", "above_valence_band_eV": null, "below_conduction_band_eV": null}, {"charges": "0/-1", "above_valence_band_eV": 1.61, "below_conduction_band_eV": 3.46, "kind": "hole localised at the defect"}], "formation_energy_with_fermi_level_at_valence_band_top_eV": {"+1": 1.62, "0": 2.56, "-1": 4.17}, "formation_energy_with_fermi_level_in_mid_gap_eV": 1.63, "growth_for_these_energies": {"favours_the_defect": "most", "chemical_potentials_from_elements_at_0_K_eV": {"Mg": -4.85, "La": -8.09}, "in_equilibrium_with": ["O₂ gas at 1000 K and 1 bar", "solid K₃NbO₄ (structure by analogy)", "solid Na₃NbO₄ from the Materials Project", "solid MgO from the Materials Project", "solid KNbO₃ from the Materials Project"]}, "unpaired_electrons": {"+1": 0, "0": 1, "-1": 0}, "capture_of_a_carrier": {"charge_before": 0, "captures": "electron", "zero_phonon_line_eV": 3.46, "relaxation_energy_eV": 1.61, "mean_phonon_energy_meV": 52, "huang_rhys_factor": 31.2, "classical_barrier_to_nonradiative_capture_eV": 0.53, "emission_peak_if_radiative_eV": 1.85, "emission_width_at_300_K_eV": 0.78}}, "structure": {"origin_choice": 2, "cell": {"a": 5.796, "c": 8.271}, "sites": [["K", "2a", 0.75, 0.25, 0], ["Na", "2c", 0.25, 0.25, 0.2413], ["La", "2b", 0.75, 0.25, 0.5], ["Nb", "2c", 0.25, 0.25, 0.747], ["O", "2c", 0.25, 0.25, 0.9686], ["O", "8j", 0.0216, 0.0216, 0.6762]], "relaxed_in": "r²SCAN", "starting_structure": "a measured one from the Crystallography Open Database"}, "ground_state": {"method": "r²SCAN", "program": "our DFT code", "energy_above_hull_meV_per_atom": 0, "magnetic_order": "none"}, "notes_on_the_results": {"notes": ["Aligned by the mean electrostatic potential, HSE06's valence-band top lies 0.71 eV below r²SCAN's, and its conduction-band bottom 0.31 eV above r²SCAN's, whose gap is 4.05 eV with the supercell's settings. Unless it is said below, a deep level stays put while those edges move, so its depth changes by that edge's shift.", "The level (+1/0) isn't settled, since if the localised hole comes out too deep, it comes out too near the valence band. The crossing (+1/−1) doesn't depend on that, and lies 1.27 eV above the valence-band top. At the level (0/−1) the hole is localised on a pair of O that were 2.62 Å apart. Its energy is taken from the orbital that it empties, in the distorted cell with that orbital filled, since r²SCAN would spread it out, and moves with the valence-band top from r²SCAN to HSE06.", "At a charge of −1, it has 4 O at 2.12 Å, where La had 8 O at 2.52 Å (of which 4 O are now 2.79 to 2.97 Å away). At a charge of +1, it has 6 O at 2.12 to 2.40 Å, where La had 8 O at 2.52 Å (of which 2 O are now 3.00 to 3.10 Å away), and lies 0.4 Å off the site, and one O atom has moved 1.3 Å off its site, and two O have formed a bond of 1.52 Å. At a charge of 0 the defect has the localised hole. It is shared by two O, which close from 2.62 to 2.26 Å and hold 48% and 39% of its orbital.", "At a charge of 0 the defect can capture an electron from the conduction-band bottom, which frees 3.46 eV. The atoms then move, by 3.9 amu^½ Å in mass-weighted distance, and give 1.61 eV to phonons, so the emission peaks at 1.85 eV. Of that relaxation, 0.40 eV is the correction for the cell's size, mostly for the ions' polarisation beyond it. The motion and its forces are only those within the cell. By the forces that set off that motion, the phonons' mean energy is 52 meV, and so the Huang–Rhys factor is 31. That makes the band 0.68 eV wide at half its height in the cold, and 0.78 eV at 300 K. The two states' parabolas cross 0.53 eV up, which is the classical barrier to capture without light. Any error in HSE06's gap passes into these energies. Stiff modes rule the phonons' mean energy, so the Huang–Rhys factor is a lower bound. The electron is taken from its band's edge, though by this method it first traps itself in this crystal, by 0.66 eV, which would lower the zero-phonon line by as much. In our tests in GaN, this method's emission peaks were 0.15 to 0.9 eV too low.", "Much of the conduction-band bottom lies on La, whose 4f levels r²SCAN misplaces, so the defect's levels are less sure than usual.", "These further numbers aren't settled. A state at a charge of +2 isn't counted, since this method can't put a further, loosely held hole on the same footing as the trapped first one. If it is counted, then by r²SCAN's own states, at +3, +2, +1, 0 and −1, without the trapped one, (+2/+1) lies 0.38 eV above the valence-band top.", "By this method a hole also traps itself in the perfect crystal, by 0.96 eV, so no more than the rest of its depth binds it to the defect.", "These numbers aren't settled, and are only for information. Counted from the valence-band top, the runs put the level (+1/0) at 0.94 eV.", "O₂ is taken as no richer than at 1000 K and 1 bar, and all else is at 0 K. With the Fermi level less than 0.90 eV below the conduction-band bottom its energy is below zero, so it would form until it had pushed the Fermi level back."]}, "run_times": {"this_property": ["Our DFT code, r²SCAN single point (18 atoms, 36 k-points): 7 s on 4 vCPUs (Intel Xeon 6975P-C).", "Our DFT code, HSE06 single point (18 atoms, 32 k-points): 42 s on 16 vCPUs (AMD EPYC).", "Our DFT code, r²SCAN single point with band energies (18 atoms, 64 k-points, bands at 4 k-points): 12 s on 4 vCPUs (AMD EPYC).", "Our DFT code, r²SCAN DFPT Γ-point phonons, permittivity and Born charges with their ground state (18 atoms, 36 k-points, further k-points of its own for the field's response): 37 s on 16 vCPUs (AMD EPYC).", "pydefect, finite-size charge corrections, 28 runs: 2 to 3 s each on 4 vCPUs, summing to 63 s.", "Its runs, timed or not, include those on the perfect crystal, and any on an element, but not those behind its hull of competing phases."]}}